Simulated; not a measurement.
{"series": "GaSe-type GaInSe₂ (Se–In–Ga–Se from the bottom) on one layer, parallel, on a common lattice", "what_changes": "the lower layer", "about": "These values are gathered from the members' own records, and the series may have further members that aren't given here. A pair of members is compared in the methods that have both. The methods disagree on it if two put it in opposite orders, each by more than any stated margin, and it's otherwise too close to tell if one is within that margin. Signs are counted likewise. A percentage is null where the mean size is within the margin. Agreement between methods doesn't show that they're right.", "quantities": [{"quantity": "the size of the change in the potential's step between the two hollow stackings, in mV", "methods_and_checks": ["Plane-wave PAW DFT in VASP, for free-standing layers with static nuclei, each in its method's own structure. Any values in HSE06 or the RPA are instead single points on the r²SCAN+rVV10 structures. Each layer's type of structure is assumed, and it may never have been made in that form. r²SCAN+rVV10's steps are 10% off measured ones in bilayers and 20% in thicker stacks, for BN and dichalcogenides. It puts MoS₂'s above those of WS₂, MoSe₂ and WSe₂, where the one study of all four puts it lowest. Barriers, binding energies and gaps weren't checked against measurements, and the one wall's width that was is 51% too large. "], "members": [{"member": "GaSe-type GaInSe₂ (Se–Ga–In–Se from the bottom)", "r²SCAN+rVV10": 10.9, "LDA": 32.6, "HSE06-D3(BJ)": 10.8}, {"member": "SnSe₂", "r²SCAN+rVV10": 1.9, "LDA": 8.5, "HSE06-D3(BJ)": 1.2}, {"member": "ZrSe₂", "r²SCAN+rVV10": 43.8, "LDA": 67.2, "HSE06-D3(BJ)": 34.3}], "agreement": {"margin": 1.0, "all methods": {"on_each_member's_sign": {"agree": 3, "disagree": 0}, "on_each_pair's_order": {"agree": 3, "disagree": 0}}, "LDA against r²SCAN+rVV10": {"on_each_member's_sign": {"agree": 3, "disagree": 0}, "on_each_pair's_order": {"agree": 3, "disagree": 0}, "mean_difference": 17.2, "mean_absolute_difference_as_percent_of_the_mean_size": 91.3, "mean_absolute_difference_in_changes_between_members_as_percent_of_their_mean_size": 40.1}, "HSE06-D3(BJ) against r²SCAN+rVV10": {"on_each_member's_sign": {"agree": 3, "disagree": 0}, "on_each_pair's_order": {"agree": 3, "disagree": 0}, "mean_difference": -3.43, "mean_absolute_difference_as_percent_of_the_mean_size": 18.2, "mean_absolute_difference_in_changes_between_members_as_percent_of_their_mean_size": 22.4}}}, {"quantity": "the barrier to sliding out of the lower hollow, in meV per cell"}, {"quantity": "the binding energy, in meV/Å²"}, {"quantity": "the spacing in the lower hollow, in Å", "methods_and_checks": ["Plane-wave PAW DFT in VASP, for free-standing layers with static nuclei, each in its method's own structure. Any values in HSE06 or the RPA are instead single points on the r²SCAN+rVV10 structures. Each layer's type of structure is assumed, and it may never have been made in that form. r²SCAN+rVV10's steps are 10% off measured ones in bilayers and 20% in thicker stacks, for BN and dichalcogenides. It puts MoS₂'s above those of WS₂, MoSe₂ and WSe₂, where the one study of all four puts it lowest. Barriers, binding energies and gaps weren't checked against measurements, and the one wall's width that was is 51% too large. "], "members": [{"member": "GaSe-type GaInSe₂ (Se–Ga–In–Se from the bottom)", "r²SCAN+rVV10": 3.196, "LDA": 2.953}, {"member": "SnSe₂", "r²SCAN+rVV10": 3.149, "LDA": 2.828}, {"member": "ZrSe₂", "r²SCAN+rVV10": 3.123, "LDA": 2.853}], "agreement": {"margin": 0.005, "all methods": {"on_each_member's_sign": {"agree": 3, "disagree": 0}, "on_each_pair's_order": {"agree": 2, "disagree": 1}}, "LDA against r²SCAN+rVV10": {"on_each_member's_sign": {"agree": 3, "disagree": 0}, "on_each_pair's_order": {"agree": 2, "disagree": 1}, "mean_difference": -0.278, "mean_absolute_difference_as_percent_of_the_mean_size": 8.8, "mean_absolute_difference_in_changes_between_members_as_percent_of_their_mean_size": 106.8}}}, {"quantity": "the gap in the hollow that is lower in r²SCAN+rVV10, in eV", "methods_and_checks": ["Plane-wave PAW DFT in VASP, for free-standing layers with static nuclei, each in its method's own structure. Any values in HSE06 or the RPA are instead single points on the r²SCAN+rVV10 structures. Each layer's type of structure is assumed, and it may never have been made in that form. r²SCAN+rVV10's steps are 10% off measured ones in bilayers and 20% in thicker stacks, for BN and dichalcogenides. It puts MoS₂'s above those of WS₂, MoSe₂ and WSe₂, where the one study of all four puts it lowest. Barriers, binding energies and gaps weren't checked against measurements, and the one wall's width that was is 51% too large. "], "members": [{"member": "GaSe-type GaInSe₂ (Se–Ga–In–Se from the bottom)", "r²SCAN+rVV10": 1.548, "LDA": 1.078, "HSE06": 1.929}, {"member": "SnSe₂", "r²SCAN+rVV10": 0.948, "LDA": 0.569, "HSE06": 1.342}, {"member": "ZrSe₂", "r²SCAN+rVV10": 0.954, "LDA": 0.418, "HSE06": 1.324}], "agreement": {"margin": 0.02, "all methods": {"on_each_member's_sign": {"agree": 3, "disagree": 0}, "on_each_pair's_order": {"agree": 2, "disagree": 0, "too_close_to_tell": 1}}, "LDA against r²SCAN+rVV10": {"on_each_member's_sign": {"agree": 3, "disagree": 0}, "on_each_pair's_order": {"agree": 2, "disagree": 0, "too_close_to_tell": 1}, "mean_difference": -0.462, "mean_absolute_difference_as_percent_of_the_mean_size": 40.1, "mean_absolute_difference_in_changes_between_members_as_percent_of_their_mean_size": 26.2}, "HSE06 against r²SCAN+rVV10": {"on_each_member's_sign": {"agree": 3, "disagree": 0}, "on_each_pair's_order": {"agree": 2, "disagree": 0, "too_close_to_tell": 1}, "mean_difference": 0.382, "mean_absolute_difference_as_percent_of_the_mean_size": 33.2, "mean_absolute_difference_in_changes_between_members_as_percent_of_their_mean_size": 4.0}}}]}